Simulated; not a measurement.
{"material": "amorphous In₆₇Al₃₃ oxide", "nominal_atomic_percent": {"Al": 13.2, "In": 26.8, "O": 60.0}, "how_its_cells_were_made": "The learned potential PET-MAD-S 1.6 cooled 6 melts of about 100 atoms (starting temperature 3200 to 3800 K) at 71 to 240 K/ps, with its pressure corrected to DFT's, to 45% of their starting temperature, and then to 300 K in a few ps. VASP, in r²SCAN+rVV10 without spin, then relaxed each glass's atoms and volume at 0 K. Springs kept the hot anions from pairing. So fast a quench leaves more disorder than a real glass has, and the composition may really crystallise or unmix.", "cell": "Number 4 of 6. One cell's values scatter about the glass's.", "atoms_in_the_cell": {"Al": 14, "In": 26, "O": 60}, "structure": {"method": "A learned potential's quench, last relaxed in r²SCAN+rVV10 by our DFT code.", "cubic_cell_side_angstrom": 10.725, "positions_angstrom": {"Al": [[6.58, 3.66, 7.73], [7.16, 1.88, 9.86], [3.89, 2.77, 0.71], [8.89, 9.6, 5.91], [2.03, 3.16, 3.24], [6.72, 4.35, 1.14], [6.17, 0.31, 7.04], [0.32, 1.39, 5.13], [3.03, 0.08, 6.4], [1.24, 5.72, 4.12], [6.51, 9.24, 2.04], [8.54, 9.26, 8.63], [4.36, 1.42, 4.17], [6.42, 1.57, 2.07]], "In": [[3.05, 8.16, 0.38], [7.96, 7.17, 0.27], [1.63, 4.91, 0.62], [3.47, 7.63, 7.36], [1.55, 4.19, 7.48], [6.67, 4.29, 4.4], [2.22, 0.37, 1.31], [8.88, 0.45, 0.86], [4.52, 5.66, 9.63], [7.66, 1.18, 4.49], [0.1, 7.55, 6.05], [5.63, 9.52, 9.7], [4.92, 6.58, 2.43], [5.63, 8.58, 4.95], [0.85, 9.92, 8.7], [0.03, 8.59, 1.13], [3.78, 1.68, 8.73], [9.55, 3.56, 2.81], [2.5, 9.24, 3.98], [9.44, 4.43, 6.01], [9.11, 1.61, 7.52], [3.88, 4.36, 5.74], [8.63, 6.82, 3.65], [9.43, 3.96, 9.9], [0.07, 6.71, 9.04], [7.22, 6.71, 7.49]], "O": [[7.98, 9.25, 1.04], [3.27, 5.62, 7.73], [1.47, 7.4, 4.52], [1.86, 4.78, 5.44], [1.91, 8.94, 2.04], [7.53, 3.48, 10.63], [3.34, 2.82, 4.31], [4.91, 5.32, 4.04], [1.87, 4.87, 2.75], [10.62, 5.75, 7.09], [5.93, 2.22, 3.75], [6.23, 5.21, 8.54], [5.9, 2.37, 8.74], [3.87, 1.18, 10.72], [10.2, 5.38, 4.13], [6.69, 0.83, 0.44], [2.4, 2.55, 1.63], [9.52, 8.46, 4.71], [7.31, 10.61, 8.6], [7.25, 1.63, 6.56], [3.55, 6.19, 0.89], [8.5, 3.18, 4.64], [0.04, 10.71, 1.36], [2.07, 9.82, 10.34], [4.78, 10.55, 8.09], [5.47, 3.1, 1.44], [6.46, 10.68, 3.0], [5.5, 7.49, 6.65], [5.17, 8.9, 0.91], [2.16, 0.52, 7.86], [10.44, 3.96, 1.02], [1.14, 6.99, 0.07], [4.19, 7.81, 9.32], [0.01, 2.58, 6.52], [7.69, 4.79, 2.56], [9.51, 0.43, 5.11], [7.2, 8.12, 9.25], [3.49, 0.33, 3.06], [5.8, 3.87, 6.22], [8.42, 3.68, 7.82], [9.74, 10.33, 7.53], [9.47, 7.08, 1.75], [9.94, 8.88, 9.75], [0.49, 2.45, 3.72], [8.92, 6.01, 9.55], [1.65, 0.23, 5.22], [3.43, 3.95, 10.24], [0.7, 4.54, 9.34], [4.25, 8.23, 3.5], [8.23, 1.84, 2.33], [3.16, 2.92, 7.24], [6.78, 7.81, 3.15], [7.08, 9.91, 5.8], [8.78, 8.16, 7.18], [6.19, 5.97, 0.69], [7.86, 5.87, 5.52], [3.37, 9.12, 5.97], [4.63, 0.69, 5.76], [1.25, 8.05, 7.75], [9.01, 1.67, 9.69]]}}, "density": {"method": "The volume that VASP's r²SCAN+rVV10 gave after the learned potential's quench.", "known_error": "It was 4% from the measured density (root mean square) in 45 oxide glasses and dense films.", "g_per_cm3": 5.82}, "thermal_conductivity": {"method": "Calculated by the harmonic theory of Allen and Feldman, in r²SCAN+rVV10 without spin, by our plane-wave PAW DFT code. That relaxed the cell's atoms again at its volume, to 0.003 eV/Å, and found its force constants by perturbation theory, at 500 eV and Γ. They were interpolated to 4×4×4 wavevectors, with the long-ranged forces of the Born charges. A mode's diffusivity sums its couplings to the others by the heat flux, and we gave that sum's delta function a Gaussian's standard deviation of 1.2 meV, which is four spacings of the lower half of the modes. The modes have Bose–Einstein statistics, and the structure is frozen at every temperature. Anharmonicity, the long free paths of sound waves, any electrons' heat and a film's interfaces are left out.", "known_error": "It usually reads low, and it failed its check on films. For about 55 bulk oxide glasses at room temperature, it gave a median 0.8 of the measured value, and 0.65 to 1.1 for eight in ten. About a quarter of those were measured as diffusivities, which we multiplied by our own heat capacities. For 19 oxide and nitride films the median was 0.8 too, but that range was 0.5 to 1.6, and it predicted the changes between one laboratory's films no better than assuming none. In–Zn and In–Ga–Zn oxides read 0.45 to 0.75, and no oxide of Hf or Zr could be checked. Other temperatures are nearly unchecked, and the cold values can be much lower still, as Si₃N₄'s was at 100 K.", "cautions": ["Some of these results are doubtful; see the notes after them."], "at_300_k_w_per_m_k": 0.828, "along_x_y_and_z_at_300_k_w_per_m_k": [0.834, 0.817, 0.833], "by_temperature_w_per_m_k": {"100 K": 0.436, "150 K": 0.59, "200 K": 0.698, "250 K": 0.774, "300 K": 0.828, "400 K": 0.894, "500 K": 0.931, "600 K": 0.953}, "notes_on_the_results": {"cautions": ["In this cell, some interpolated modes away from Γ are imaginary, and are left out."]}}, "dielectric_response": {"method": "Perturbation theory in r²SCAN+rVV10 by our DFT code, on a shifted 2×2×2 mesh, with the ions' part from the harmonic modes at Γ. One soft mode can dominate that part in a cell.", "known_error": "These weren't themselves checked against measurements. In 356 oxide cells both constants were a median 2% above those of a method in VASP, whose static constant erred by about 25% against measured oxides. That one was 1.6 to 1.8 times too high for five of nine films with much La or Zr, and only 0.4 to 0.6 of the four highest measured constants, those of Nb₂O₅, SrTa₂O₆, LaLuO₃ and a bismuth borate.", "electronic_dielectric_constant": 3.9, "static_dielectric_constant": 15.6, "mean_born_charges_e": {"Al": 2.8, "In": 3.24, "O": -2.06}}, "notes_on_the_results": {"remarks": ["1 of the 6 melts showed Bragg peaks at first, and ended amorphous only when cooled again, faster."]}, "run_times": ["r²SCAN+rVV10 relaxation, perturbation theory with a field and Allen–Feldman sums in our DFT code (100 atoms): 581 s on 16 vCPUs (AMD EPYC)."]}